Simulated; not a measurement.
{"property": "capture of carriers at a defect's level", "host": "crystalline InGaZnO₄, with Ga and Zn ordered in rows", "formula": "InGaZnO4", "space_group": "P2/m", "defect": "Ag on a site of Ga", "symbol": "Ag_Ga", "level": "(+1/0)", "series": ["Capture at the levels of Ag_Ga in crystalline InGaZnO₄, with Ga and Zn ordered in rows", "Capture at the (+1/0) level of Ag_Ga in crystalline InGaZnO₄, with Ga and Zn ordered in rows, alone and with a neighbouring defect", "Capture at the (+1/0) level of defects on a site of Ga in crystalline InGaZnO₄, with Ga and Zn ordered in rows", "Capture at the (+1/0) level of Ag on a cation's site, in several hosts"], "method": "Every value is calculated by DFT, and not measured, in our plane-wave PAW DFT code. Each is under its method's name: the screened hybrid HSE06; DD-r²SCAN, which is r²SCAN with a share of 1/ε∞ = 0.247 of unscreened exact exchange; the middle-range hybrid HISS; or plain r²SCAN, whose gap is too narrow. The cell has 168 sites, on r²SCAN's lattice, with one mean-value k-point and smooth cutoffs centred on 510 eV (HSE06 and HISS) and 540 eV (DD-r²SCAN and r²SCAN). Each charge's start came from a search of many sites, shapes and spins in r²SCAN and HSE06. HSE06 relaxed those starts. To find two states that a downhill path joins, one charge's structure is then given the other charge and relaxed. Each method relaxed both states at those spins, and followed each along the line through the minima, with closed shells kept unpolarised. Lower electronic states were searched for at both minima's structures, and not at the other points. The points take a looser SCF tolerance than the default, which moved a test's energy by under 0.2 meV. Where the carrier leaves its orbital on the defect, the difference of the two curves is extended as a straight line. Levels have Kumagai and Oba's correction (Phys. Rev. B 89, 195205), and count from that method's own band edges. The ions beyond the cell are added, as a second vibration that a point charge displaces, to the relaxation energies, Huang–Rhys factors, light, barriers and cross-sections. Cross-sections follow Alkauskas, Yan and Van de Walle (Phys. Rev. B 90, 075202), on each method's anharmonic curves. All take HSE06's electron–phonon coupling with the bands within 26 meV of the edge, uncorrected for the cell's charge, and a point charge's Sommerfeld factor at HSE06's harmonic mean mass. That analysis is by our own code. There is no spin–orbit coupling, dispersion term, vibrational entropy or narrowing of the gap by vibrations.", "lab_check": {"result": "This kind missed most of the marks that were set before it was compared with measurements. Only its levels passed. The figures are HSE06's, mostly for Si, Ge and GaN, and no gate oxide or silicon nitride was checked.", "levels": "Passed in HSE06 and DD-r²SCAN, and missed in the other two. 55 of 57 were found, and missed by 0.13 eV on average (10% of the gap), and by up to 0.67. DD-r²SCAN's missed by 0.13, HISS's by 0.18 and r²SCAN's by 0.28. Differences within a host missed by 0.14 eV, which is 90% of their mean size, though those over 0.2 eV had the right sign in 93% of pairs. The only three in oxides (Ga₂O₃ and ZnO) were all about 0.4 eV too shallow (34 to 71% of their depth). HSE06's gaps of GaN and AlN are 8% too narrow, and the other hybrids' 5 to 16% too wide. Oxides' gaps may be further off.", "relaxation_energies": "Missed. 20 were too large by 0.17 eV on average (53% of the measured mean), as an offset and not a factor, and the other hybrids' were larger still. In GaN about 0.07 eV of that comes from how the measured ones are defined. Changes within a host were good to 28%, and those over 0.1 eV had the right sign in 96% of pairs. Ten phonon energies were 37% too low, largely as they leave out the ions beyond the cell.", "light": "Missed. All 16 energies were too low, by 0.45 eV on average (17%; DD-r²SCAN's missed by 12% and HISS's by 11%) and by up to 1.3 in ZnO, though changes over 0.2 eV within a host all had the right sign. Ten widths in GaN were within 11% on average, but their order was unreliable.", "cross_sections": "Missed badly. 30 of 44 got a value. The 16 that release under three times their relaxation energy were off by a median factor of 10, and by up to 10⁵. The other 14 were off by a median factor of about 6,000, and by up to 10¹⁰ or more, nearly all too low, as were all 7 at attractive centres.", "barriers": "Missed. The cross-sections' own had a value for only 11, which missed by 0.02 eV on average, or as much as their size. Of the 16 classical barriers on the curves, 8 were under 0.1 eV, and the rest were 0.12 to 2.3 eV. So a high barrier or a small cross-section here doesn't show that the real capture is slow."}, "known_error": "A random sample, of 69 levels of 25 defects, was repeated in HSE06 in a cell about twice as large, at one k-point. In gaps over 2 eV the levels moved by 0.3% of the gap on average, the relaxation energies by 1.5% of their mean and the barriers by 5% of theirs. In narrower gaps those were 1.3%, 7% and 27%, the last mostly in a few cases. Cross-sections typically moved under twofold, but at worst by over 10⁵ (in Ge). By the later, fuller set of those repeats, about one in nine distances between the minima, and one in seven Huang–Rhys factors, moved by 10% or more. Searching 26 crossings in all coordinates changed their barriers by about 20% of their mean, and lowered 5 by over 0.1 eV. In a small cell, VASP's HSE06 repeated 172 sums of the two relaxation energies to 0.3% of their mean in the wider gaps, and to 0.5% in the narrower. In one more it ended in another electronic state, and was 55% higher. A barrier that rests on an extended curve is rough. Searching 47 defects again, with three times the random moves, found a state that was over 0.1 eV lower at 5 of their 154 stable charges (3%), all in oxides.", "definitions": "Q is the mass-weighted distance along the straight line from the higher charge's minimum (x = 0) to the lower's (x = 1). A charge's relaxation energy is its energy at the other's structure above its own minimum. Its phonon energy is from the cell's curvature along Q about that minimum, and its Huang–Rhys factor counts the phonons in its relaxation. A barrier on the curves is the least classical energy at which the two states meet, with the carrier at its band's edge. Tunnelling or a crossing off the line can make a real activation energy far lower, and a repulsive centre's field adds to it. Marcus's is (released − λ)²/4λ, for the mean relaxation energy λ, where the two are within twofold. A capture is inverted if it releases more than the final charge's relaxation energy. Light's energies are vertical ones, between the level and that band's edge. They're given where they lie in the gap and both charges keep the carrier on the defect, and don't show that it glows. A width is at half height, for a Gaussian. It takes one vibration along the line for all those in the cell, and so is narrower than they would give wherever soft and stiff ones both take part. A cross-section is for direct capture by many phonons alone, into one final structure, and is the coefficient over √(3kT/m), with the density-of-states mass. It leaves out capture through excited or hydrogen-like states, other vibrations, Auger capture and light, so a real one can be far larger. The carrier is taken to be in its band, though many oxides trap holes by themselves. A host's atom between the sites, with an empty site beside it, has sometimes just swung aside by about 1 Å, with its bonds whole. A small v is a vacancy.", "notes_with_values_in_HSE06_unless_they_name_another_method": ["Some of these results are doubtful; see the notes after them."], "band_gap_eV": {"HSE06": 3.02, "DD-r²SCAN": 4.08, "HISS": 4.04, "r²SCAN": 1.79}, "level_above_valence_band_eV": {"HSE06": 0.29, "DD-r²SCAN": 0.88, "HISS": 0.79, "r²SCAN": -0.12}, "distance_between_the_minima_u½Å": {"HSE06": 3.67, "DD-r²SCAN": 4.41, "HISS": 4.85, "r²SCAN": 0.55}, "longest_move_of_an_atom_Å": {"HSE06": 0.22, "DD-r²SCAN": 0.28, "HISS": 0.29, "r²SCAN": 0.03}, "part_of_each_relaxation_energy_from_ions_beyond_the_cell_eV": 0.26, "states": [{"charge": 1, "net_spin_μB": 1, "structure_in_HSE06": "One Ag lies on a 5-fold site of Ga, with 5 O at 1.97 to 2.25 Å.", "relaxation_is_a_rough_one_from_an_extended_curve_in": "HSE06 and r²SCAN", "relaxation_energy_eV": {"HSE06": 0.73, "DD-r²SCAN": 0.87, "HISS": 1.02, "r²SCAN": 0.28}, "phonon_energy_meV": {"HSE06": 17, "DD-r²SCAN": 17, "HISS": 17, "r²SCAN": 24}, "Huang_Rhys_factor": {"HSE06": 31.0, "DD-r²SCAN": 39.0, "HISS": 48.0, "r²SCAN": 4.7}}, {"charge": 0, "net_spin_μB": 0, "structure_in_HSE06": "One Ag lies on a 5-fold site of Ga, with 5 O at 1.97 to 2.15 Å.", "relaxation_energy_eV": {"HSE06": 0.87, "DD-r²SCAN": 1.16, "HISS": 1.43, "r²SCAN": 0.29}, "phonon_energy_meV": {"HSE06": 21, "DD-r²SCAN": 22, "HISS": 24, "r²SCAN": 30}, "Huang_Rhys_factor": {"HSE06": 33.0, "DD-r²SCAN": 44.0, "HISS": 53.0, "r²SCAN": 4.8}}], "electron_capture": {"reaction": "Ag_Ga(+1) + e⁻ → Ag_Ga(0)", "centre": "attractive", "energy_released_eV": {"HSE06": 2.73, "DD-r²SCAN": 3.2, "HISS": 3.26, "r²SCAN": 1.91}, "barrier_rests_on_an_extended_curve_in": "HSE06, DD-r²SCAN and r²SCAN", "Marcus's_barrier_eV": {"HSE06": 1.16, "DD-r²SCAN": 1.17, "HISS": 0.84, "r²SCAN": 2.28}, "emitted_light_eV": {"HSE06": 1.85, "DD-r²SCAN": 2.04, "HISS": 1.83, "r²SCAN": 1.62}, "its_width_at_0_K_eV": {"HSE06": 0.41, "DD-r²SCAN": 0.44, "HISS": 0.47, "r²SCAN": 0.33}, "absorbed_light_that_frees_the_carrier_eV": {"DD-r²SCAN": 4.07}, "doubts_on_the_cross_section": "In HSE06 the capture releases over three times its relaxation energy, where one vibration gives far too little, and other routes usually take over. An attractive centre often captures much faster through its hydrogen-like states.", "direct_multiphonon_cross_section_at_300_K_cm²": {"HSE06": "under 1e-24", "DD-r²SCAN": "under 1e-24", "HISS": 2e-22, "r²SCAN": "under 1e-24"}, "in_HSE06": {"coupling_eV_per_u½Å": 0.022, "coupling_taken_at": "Ag_Ga(+1)", "Sommerfeld_factor_at_300_K": 6.9}}, "hole_capture": {"reaction": "Ag_Ga(0) + h⁺ → Ag_Ga(+1)", "centre": "neutral", "energy_released_eV": {"HSE06": 0.29, "DD-r²SCAN": 0.88, "HISS": 0.79, "r²SCAN": -0.12}, "barrier_on_the_curves_eV": {"HSE06": 0.08, "DD-r²SCAN": 0.0, "HISS": 0.02}, "Marcus's_barrier_eV": {"HSE06": 0.08, "DD-r²SCAN": 0.0, "HISS": 0.04, "r²SCAN": 0.15}, "absorbed_light_that_frees_the_carrier_eV": {"HSE06": 1.17, "DD-r²SCAN": 2.05, "HISS": 2.22, "r²SCAN": 0.17}, "doubts_on_the_cross_section": "The coupling along the line is very weak, as it is where symmetry forbids it, so other vibrations, or a band just past the edge, may carry the capture.", "direct_multiphonon_cross_section_at_300_K_cm²": {"HSE06": 3.3e-18, "DD-r²SCAN": 1e-16, "HISS": 5.4e-17, "r²SCAN": 6.1e-21}, "its_range_among_the_hybrids_in_decades": 1.5, "in_HSE06": {"coupling_eV_per_u½Å": 0.001, "coupling_taken_at": "Ag_Ga(+1)", "Sommerfeld_factor_at_300_K": 1.0, "coefficient_at_300_K_cm³_per_s": 2.7e-11, "cross_section_cm²": {"150 K": 1.5e-18, "450 K": 4.6e-18}, "its_activation_energy_near_300_K_eV": 0.03}}, "agreement_between_methods": {"the_level_lies": {"in the gap's lower half": "HSE06, DD-r²SCAN and HISS", "outside the gap": "r²SCAN"}, "the_lower_barrier_on_the_curves_is": {"the hole's": "HSE06, DD-r²SCAN, HISS and r²SCAN"}, "the_electron's_capture_is": {"inverted": "HSE06, DD-r²SCAN, HISS and r²SCAN"}, "the_hole's_capture_is": {"not inverted": "HSE06, HISS and r²SCAN", "inverted": "DD-r²SCAN"}, "range_of_λ_among_the_hybrids_as_percent_of_its_mean": 42}, "atoms_in_HSE06": {"orbital_that_takes_the_carrier": "By Löwdin's projections at x = 0.5 and one k-point, which can make like atoms differ, it has 45% on O5 (mostly p), 16% on Ag1 (mostly d), 8% on O2 (mostly p) and 8% on O3 (mostly p), and 2% on the half of the atoms that is furthest from the defect.", "bonds_and_near_distances_that_change_most_Å_from_+1_to_0": ["O2–Ag1 1.998 → 2.147", "O3–Ag1 1.998 → 2.145", "Zn2–O3 2.331 → 2.186", "Zn1–O2 2.329 → 2.185", "Ga1–O5 2.138 → 2.009", "O5–Ag1 2.250 → 2.147"], "columns": "atom | place at x = 0, in Å from the defect's middle | move to x = 1, in Å | moments at x = 0 and 1, in μB | Bader charges likewise", "nearest_atoms": ["Ag1 | 0.00 0.00 0.00 | 0.19 0.11 -0.01 | 0.14 0.00 | 1.28 1.21", "O1 | 0.10 0.06 1.97 | 0.09 0.05 0.00 | 0.00 0.00 | -1.12 -1.15", "O4 | 0.17 0.10 -2.02 | 0.07 0.04 0.02 | 0.01 0.00 | -1.15 -1.13", "O5 | 1.93 1.12 -0.29 | 0.10 0.05 -0.05 | 0.59 0.00 | -0.93 -1.23", "Zn1 | -1.55 1.12 -2.50 | 0.00 -0.03 0.07 | 0.00 0.00 | 1.36 1.36", "Zn2 | 0.20 -1.91 -2.50 | -0.02 0.01 0.07 | 0.00 0.00 | 1.36 1.36", "Ga1 | 1.82 1.05 -2.43 | 0.08 0.05 0.08 | 0.00 0.00 | 1.99 2.00"]}, "curves_in_HSE06": {"columns": "x | Q in u½Å | the cell's energy in eV above its own minimum, of Ag_Ga(+1) | of Ag_Ga(0). Brackets mark a point that the curve leaves out, as one charge's electrons are changing their state there or before it, and a dash one that wasn't obtained.", "points": ["-2.13 | -7.84 | 2.599 | (5.264)", "-1.59 | -5.85 | 1.409 | (3.595)", "-1.07 | -3.93 | 0.616 | 2.328", "-0.54 | -1.98 | 0.150 | 1.344", "0.00 | 0.00 | 0.000 | 0.611", "0.25 | 0.92 | 0.030 | 0.357", "0.50 | 1.84 | 0.119 | 0.165", "0.75 | 2.75 | 0.262 | 0.043", "1.00 | 3.67 | (0.396) | 0.000", "1.46 | 5.35 | (0.558) | 0.156", "1.89 | 6.93 | (1.005) | 0.615", "2.32 | 8.53 | (1.780) | 1.410", "2.77 | 10.18 | – | 2.610"]}, "host_crystal": {"primitive_cell_Å": ["6.6346 0.0248 0.0275", "-1.6479 2.8543 0.0000", "1.6985 0.9806 8.6074"], "supercell_matrix": [[-2, -3, 1], [0, 3, -1], [-1, -3, -1]], "nearest_image_Å": 13.2, "means_over_directions_in_r²SCAN": {"optical_permittivity": 4.05, "static_permittivity": 11.9, "mean_longitudinal_optical_phonon_meV": 70}, "masses_of_one_band_and_valley_in_HSE06": {"electron": {"density_of_states": 0.25, "harmonic_mean": 0.25}, "hole": {"density_of_states": 2.1, "harmonic_mean": 1.7}}}, "notes_on_the_results": {"notes_with_values_in_HSE06_unless_they_name_another_method": ["In r²SCAN the level lies outside the gap, so one of the two charges would give up its carrier to a band.", "In r²SCAN the carrier's orbital reaches across much of the cell, so its values may depend on the cell's size."]}, "run_times": ["HSE06 relaxation and search for lower electronic states in our DFT code, 3 runs (168 atoms): 25 to 32 s each on one H100.", "HSE06 in our DFT code: both charges' relaxations, the points of both curves, and the searches for lower electronic states (168 atoms): 260 s on one H100.", "HSE06 relaxation of the perfect supercell, and band edges in the primitive cell, in our DFT code (168 atoms): 20 s on one H200.", "HSE06 electron–phonon couplings with the band edges in our DFT code (168 atoms): 121 s on one H100.", "DD-r²SCAN in our DFT code: both charges' relaxations, the points of both curves, and the searches for lower electronic states (168 atoms): 358 s on one H100.", "DD-r²SCAN relaxation of the perfect supercell, and band edges in the primitive cell, in our DFT code (168 atoms): 27 s on one H200.", "HISS in our DFT code: both charges' relaxations, the points of both curves, and the searches for lower electronic states (168 atoms): 441 s on one H100.", "HISS relaxation of the perfect supercell, and band edges in the primitive cell, in our DFT code (168 atoms): 41 s on one H200.", "r²SCAN in our DFT code: both charges' relaxations, the points of both curves, and the searches for lower electronic states (168 atoms): 1,321 s on 32 vCPUs (AMD EPYC 9755).", "r²SCAN relaxation of the perfect supercell, and band edges in the primitive cell, in our DFT code (168 atoms): 18 s on 32 vCPUs (AMD EPYC)."]}